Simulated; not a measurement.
{"formula": "Ti2Sn", "space_group": "P6_3/mmc", "property": "Mössbauer parameters", "of": {"nucleus": "119Sn"}, "method": {"name": "r²SCAN", "program": "dft", "known_error": "In our tests its isomer shifts missed 27 measured ones by 0.12 mm/s on average, and its splittings were typically a quarter off, and too large for tin(II)."}, "notes": ["The parameters are for atoms at rest. The splitting has the sign of eQVzz, for the excited nucleus's tabulated quadrupole moment Q of −132 mb (Stone, IAEA, INDC(NDS)-0833, 2021).", "The isomer shift is against CaSnO₃ or SnO₂, from the density at the nucleus by a straight line that is fitted to measured shifts. How well it ranks similar crystals hasn't been tested.", "Spin–orbit coupling is left out, which can move the gradients at and beside Sn. In our tests it moved some heavy elements' by next to nothing, and Bi's in Bi₂Se₃ by over half.", "The remaining notes are on the crystal's structure and ground state.", "A real form can lie above another if it is made at high pressure or temperature. DFT can also misrank two forms, as r²SCAN puts rutile above anatase, and hcp Co above bcc."], "caution": "The crystal's structure or ground state is in some doubt; see the notes after the results.", "structure": {"cell": {"a": 4.734, "c": 5.626}, "sites": [["Ti", "2a", 0, 0, 0], ["Ti", "2c", "1/3", "2/3", 0.25], ["Sn", "2d", "1/3", "2/3", 0.75]], "relaxed_in": "r²SCAN", "starting_structure": "a measured one from the Crystallography Open Database"}, "values": {"sites": {"Sn": {"isomer_shift_mm_per_s": 1.6, "quadrupole_splitting_mm_per_s": -0.29, "Vzz_1e21_V_per_m2": 3.52, "asymmetry": 0, "Vzz_axis": "along c (towards a neighbouring Ti)"}}}, "ground_state": {"method": "r²SCAN", "program": "dft", "energy_above_hull_meV_per_atom": 14, "magnetic_order": "none"}, "notes_on_the_results": {"notes": ["By Löwdin's projections, Sn's valence shell holds 1.37 s and 3.33 p electrons, of which the p orbital along the axis of Vzz holds 1.07 electrons, and the two across it 1.13 each on average. These counts move charge from anions to cations, so they compare only between sites with like neighbours, and to about 0.03 electron. So small an imbalance says little about the gradient. In a few test crystals an s electron was worth about +3.6 mm/s of shift, and a p electron −0.4.", "The remaining notes are on the crystal's structure and ground state.", "The crystal lies 14 meV per atom above another structure of this formula, one from Alexandria in space group Pnma."]}, "run_times": {"this_property": ["r²SCAN single point with electric field gradients, 2 runs (6 atoms): 16 s (2,352 k-points) and 22 s (4,335 k-points) on 4 vCPUs (AMD EPYC).", "r²SCAN single point (6 atoms, 1,089 k-points): 15 s on 4 vCPUs (Intel Xeon).", "Together these used 3.5 vCPU-minutes."]}}